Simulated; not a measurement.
{"formula": "ZrTi5Ir6", "space_group": "Immm", "property": "relaxed structure and formation energy", "method": {"name": "r²SCAN", "program": "dft", "known_error": "On alloys and other crystals with few anions or none in our tests, it missed measured formation enthalpies by 0.05 eV per atom and volumes by 1.5% on average. Its competing phases and elements may have used any of our builds. Put on one zero, their energies agreed within 0.13 meV per atom in nine of ten, but about one magnetic run in fifty ended in another state."}, "notes": ["A learned potential took the relaxation's first steps, and DFT finished it. No distortion of lower symmetry was looked for, except any that an order of spins or orbitals brings, so the crystal may be unstable against one.", "The values with spin–orbit coupling rest on a further run, with no atom moved and the spins started along c. All the others leave it out.", "The hull is built from a list of measured and predicted phases of these elements, in the same method. Most of those were relaxed by a learned potential and then loosely by DFT, which in a few left the potential's cell as it was.", "In our tests the cohesive energies of 22 transition metals missed by 0.4 eV per atom on average, and a compound carries its elements' errors in proportion.", "The states at the Fermi level are averaged over about 0.1 eV.", "A label such as Ti1 counts that element's sites, in the structure's order.", "The formation energy is relative to ω-Zr (lower in r²SCAN than its usual form), ω-Ti (lower in r²SCAN than its usual form) and fcc Ir.", "Our list of phases has no other structure of this formula, so none was compared."], "caution": "Some of these results are doubtful; see the notes after them.", "values": {"formation_energy_eV_per_atom": -0.947, "energy_above_hull_meV_per_atom": 24, "cohesive_energy_eV_per_atom": 6.93, "band_gap_eV": 0.0, "states_at_fermi_level_per_eV_per_atom": 0.65, "unenhanced_sommerfeld_coefficient_mJ_per_K2_per_mol_of_atoms": 1.53, "density_g_per_cm3": 13.43, "volume_Å3_per_atom": 15.29, "magnetic_order": "antiferromagnetic", "kind_of_order_is_decided_in_this_method": true, "net_moment_μB_per_formula_unit": 0.0, "formation_energy_with_spin_orbit_eV_per_atom": -0.94, "band_gap_with_spin_orbit_eV": 0.0, "states_at_fermi_level_with_spin_orbit_per_eV_per_atom": 0.63, "dimensions_of_bonding": 3, "is_polar": false, "nearest_neighbours_Å": {"Ti–Ir": 2.6, "Zr–Ir": 2.83}, "neighbours": {"Zr": "8 Ir (4 at 2.83 and 4 at 2.91 Å) and 6 Ti (4 at 2.84 and 2 at 3.50 Å)", "Ti1": "8 Ir (4 at 2.60 and 4 at 2.63 Å), 4 Ti at 3.09 Å and 2 Zr at 3.50 Å", "Ti2": "8 Ir (6 at 2.65 and 2 at 2.72 Å) and 4 Ti (2 at 2.93 and 2 at 3.09 Å)", "Ti3": "8 Ir (2 at 2.72, 2 at 2.75 and 4 at 2.86 Å), 2 Zr at 2.84 Å and 2 Ti at 2.93 Å [cuboctahedron]", "Ir1": "6 Ti (2 at 2.60, 2 at 2.72 and 2 at 2.75 Å), 2 Zr at 2.91 Å and 5 Ir (4 at 2.98 and 1 at 3.02 Å)", "Ir2": "7 Ti at 2.63 to 2.86 Å, 1 Zr at 2.83 Å and 4 Ir (2 at 2.93 and 2 at 2.98 Å)"}, "lowest_mixture_of_other_formulas": [{"formula": "TiIr", "space_group": "Cmmm", "share_of_atoms": 0.667, "formation_energy_eV_per_atom": -0.957, "structure_is_from": "OQMD"}, {"formula": "ZrTiIr2", "space_group": "Cmcm", "share_of_atoms": 0.333, "formation_energy_eV_per_atom": -0.999, "structure_is_by_analogy": true}], "energy_above_that_mixture_meV_per_atom": 24}, "structure": {"cell": {"a": 4.227, "b": 7.01, "c": 12.382}, "sites": [["Zr", "2a", 0, 0, 0], ["Ti", "2d", 0.5, 0, 0.5], ["Ti", "4i", 0, 0, 0.3177], ["Ti", "4j", 0.5, 0, 0.1534], ["Ir", "4h", 0, 0.2153, 0.5], ["Ir", "8l", 0, 0.2726, 0.169]], "relaxed_in": "r²SCAN", "before_relaxation": {"source": "a calculated one from the Alexandria database", "space_group": "Immm", "cell": {"a": 4.251, "b": 7.044, "c": 12.433}, "sites": [["Zr", "2a", 0, 0, 0], ["Ti", "2d", 0.5, 0, 0.5], ["Ti", "4i", 0, 0, 0.3182], ["Ti", "4j", 0.5, 0, 0.1545], ["Ir", "4h", 0, 0.2168, 0.5], ["Ir", "8l", 0, 0.2717, 0.1691]]}}, "notes_on_the_results": {"notes": ["The relaxed crystal is itself among the listed phases, one from Alexandria.", "Only some starts reach its moments, and DFT often gives such a metal moments that the real one lacks, so this one's may not be real."]}, "run_times": {"relaxation_and_ground_state": ["The learned potential PET-MAD, first guess at the structure, which DFT may not use (12 atoms): 9 s on 4 vCPUs (Intel Xeon).", "r²SCAN single point, 7 runs (12 atoms): from 14 s (192 k-points, light settings) to 51 s (192 k-points, spin-polarised, light settings) on 4 vCPUs (AMD EPYC), summing to 3.0 min.", "r²SCAN single point, 17 runs (spin-polarised): from 12 s (12 atoms, 240 k-points, light settings) to 39 s (24 atoms, 144 k-points, light settings) on 16 vCPUs (AMD EPYC), summing to 8.0 min.", "r²SCAN relaxation, 8 runs: from 17 s (12 atoms, 480 k-points, 4 steps) to 60 s (24 atoms, 240 k-points, spin-polarised, 5 steps) on 16 vCPUs (AMD EPYC), summing to 4.2 min.", "r²SCAN single point with band energies (24 atoms, 240 k-points, bands at 130 k-points, spin-polarised): 79 s on 16 vCPUs (AMD EPYC).", "r²SCAN single point with density of states (24 atoms, 48 k-points, 384-point k-mesh for the density of states, spin-polarised): 27 s on 16 vCPUs (AMD EPYC).", "r²SCAN+SOC single point with density of states (24 atoms, 48 k-points, 384-point k-mesh for the density of states): 2.2 min on 16 vCPUs (AMD EPYC).", "Together these used 4.5 vCPU-hours."]}}